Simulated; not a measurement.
{"formula": "Mg6Se5S", "space_group": "C2/m", "property": "point defect", "of": {"defect": "interstitial H"}, "method": {"name": "DD-RSH-CAM supercell at one k-point, with the atoms held where r²SCAN left them after a search in PBEsol, and corrected for its size", "program": "VASP 6.6.1, with our DFT code for the band gap and the permittivities, and pydefect 0.10.1 for the correction", "known_error": "This sort of defect wasn't checked systematically, but donors' levels deeper than 0.1 eV were 0.4 eV from measured ones on average, and anion vacancies' 0.2 eV."}, "notes": ["Charges from +1 to −1 were calculated, in a supercell of 48 atoms whose images lie 10.2 Å apart. There, at one mean-value k-point, away from Γ, VASP relaxed eleven defect structures with PBEsol, and then, with r²SCAN, the best at each charge that the defect held. A relaxation stops, often at its first step in the second functional, once it is predicted to gain under 4 meV more in the first or 8 meV in the second, and that gain is counted. One that runs out of steps may have up to 50 meV left. The size correction (after Kumagai and Oba) uses a static permittivity of 17.1 to 17.2 by axis.", "VASP then ran DD-RSH-CAM on four of the defect's structures and on the perfect cell, with the atoms held. Those are the states that were stable in r²SCAN or might become so, and the hybrid hasn't tested any other charge. The valence-band top is the perfect cell's highest level, moved by r²SCAN's step from its k-point to the true top, and the gap of 3.2 eV is DD-RSH-CAM's by our DFT code. DD-RSH-CAM's share of exact exchange falls from 100% at short range to 18% at long range, which is the inverse of the crystal's electronic permittivity, and is half way between at 0.4 Å.", "Only its likeliest places were calculated, so a lower one may have been missed. Only the nearest neighbours are listed, so longer bonds may be left out.", "The remaining notes are on the crystal's structure and ground state.", "The gap in r²SCAN is typically 20 to 30% too narrow, by our tests."], "caution": "Some of these results are doubtful; see the notes after them.", "structure": {"cell": {"a": 6.65, "b": 11.519, "c": 6.648, "beta": 109.47}, "sites": [["Mg", "4i", 0.2573, 0, 0.7463], ["Mg", "8j", 0.2447, 0.3375, 0.7469], ["Se", "2a", 0, 0, 0], ["Se", "4g", 0, 0.3331, 0], ["Se", "4h", 0, 0.1669, 0.5], ["S", "2d", 0, 0.5, 0.5]], "relaxed_in": "r²SCAN", "starting_structure": "a calculated one from the Alexandria database"}, "values": {"host_band_gap_eV": 3.24, "stable_charges": [1, -1], "transition_levels": [{"charges": "+1/-1", "above_valence_band_eV": 2.54, "below_conduction_band_eV": 0.7}]}, "ground_state": {"method": "r²SCAN", "program": "our DFT code", "energy_above_hull_meV_per_atom": 16, "magnetic_order": "none"}, "notes_on_the_results": {"notes": ["As the Fermi level rises through the gap, the defect's charge goes from +1 to −1. (+1/−1) lies 2.54 eV above the valence-band top and 0.70 eV below the conduction-band bottom. It takes more than one electron at once (negative U), and there the charge 0 lies 0.48 eV higher.", "Counting from the valence-band top, the study from r²SCAN's energies, in HSE06's gap of 2.8 eV, has (+1/0) at 2.13 eV; (0/−1) at 2.32 eV. That puts (+1/0) 0.64 eV and (0/−1) 0.45 eV below HSE06's conduction-band bottom. That study's energy at a charge of 0 isn't plain r²SCAN's, whose self-interaction tends to spread a carrier. The trapped electron's energy is taken from its orbital, as calculated in the same structure without that carrier. Not all of that study's levels are settled.", "At a charge of +1, it has 1 S at 1.39 Å. At a charge of −1, it has 3 Mg at 1.87 to 2.01 Å.", "With self-interaction taken out, the study in r²SCAN traps an electron 0.64 eV from the conduction-band bottom, at a charge of 0. Methods can differ by half an eV or more on such a carrier, even on one structure."]}, "run_times": {"this_property": ["Our DFT code, r²SCAN DFPT permittivity and Born charges with their ground state (12 atoms, 4×4×4 k-mesh, further k-points of its own for the field's response): 27 s on 16 vCPUs (AMD EPYC).", "Our DFT code, RPA@r²SCAN dielectric matrix at one q-point with its ground state (12 atoms, 3 k-points, 1,002 empty bands, 150 eV screening cutoff): 21 s on 16 vCPUs (AMD EPYC).", "Our DFT code, DD-RSH-CAM single point (12 atoms, 36 k-points): 53 s on 16 vCPUs (AMD EPYC).", "Our DFT code, DD-RSH-CAM's screened stand-in single point with band energies (12 atoms, 36 k-points, bands at 2 k-points): 61 s on 16 vCPUs (AMD EPYC).", "Our DFT code, r²SCAN single point (12 atoms, 36 k-points): 6 s on 4 vCPUs (AMD EPYC).", "Our DFT code, HSE06 single point with band energies (12 atoms, 36 k-points, bands at 2 k-points): 66 s on 16 vCPUs (AMD EPYC).", "Our DFT code, r²SCAN single point with band energies (12 atoms, 100 k-points, bands at 4 k-points): 13 s on 4 vCPUs (AMD EPYC).", "Our DFT code, r²SCAN DFPT Γ-point phonons, permittivity and Born charges with their ground state (12 atoms, 4×4×4 k-mesh, further k-points of its own for the field's response): 51 s on 16 vCPUs (AMD EPYC).", "pydefect, finite-size charge corrections, 18 runs: 2 to 3 s each on 4 vCPUs, summing to 37 s.", "Its runs, timed or not, include those on the perfect crystal, and the semilocal search for the defect's structures."]}}